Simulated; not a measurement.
{"formula": "Ba2Ca2Bi2S", "space_group": "I4/mmm", "property": "effective masses", "method": {"name": "r²SCAN+rVV10 without spin–orbit coupling or phonons, as the bare bands' conductivity masses, averaged over each edge's carriers at 300 K", "program": "The DFT code and BoltzTraP2 26.3.1", "known_error": "In our tests on two lead chalcogenides, of whose gaps spin–orbit coupling takes much, masses without it were about four times the measured ones or more."}, "notes": ["A carrier's mass is the harmonic mean over directions.", "The distance to the next band is the least at one k-point, among the states within 0.1 eV of the edge.", "Spin–orbit coupling splits a degenerate valence top, and can make the holes' density-of-states mass lighter.", "Coordinates of k are in the reciprocal axes of the conventional cell.", "The remaining notes are on the crystal's structure and ground state.", "The ground state's two gaps alone don't show whether spin–orbit coupling has inverted the bands.", "Without spin–orbit coupling, the gap in r²SCAN+rVV10 of a compound of Pb, Bi or Po can be far wider than the real one, as it is in PbTe and Bi₂Te₃.", "With spin–orbit coupling a gap in r²SCAN+rVV10 is usually too narrow, unless the bands are inverted, so it needn't be nearer the real one than the gap without."], "caution": "Some of these results are doubtful; see the notes after them.", "values": {"electron_mass_mₑ": 0.25, "electron_masses_by_direction_mₑ": {"in the ab plane": 0.18, "along c": 1.3}, "electron_density_of_states_mass_mₑ": 0.32, "effective_density_of_conduction_states_at_300_K_per_cm3": 4.6e+18, "conduction_bottom_at": "zone-boundary point k = (0, 0, 1)", "distance_to_the_next_conduction_band_eV": 0.67, "hole_mass_mₑ": 0.41, "hole_masses_by_direction_mₑ": {"in the ab plane": 0.35, "along c": 0.6}, "hole_density_of_states_mass_mₑ": 1.4, "effective_density_of_valence_states_at_300_K_per_cm3": 4.2e+19, "valence_top_at": "zone-boundary point k = (0, 0, 1)", "distance_to_the_next_valence_band_eV": 0.0}, "structure": {"cell": {"a": 5.262, "c": 18.176}, "sites": [["Ba", "4e", 0, 0, 0.173], ["Ca", "4c", 0, 0.5, 0], ["Bi", "4e", 0, 0, 0.373], ["S", "2a", 0, 0, 0]], "relaxed_in": "r²SCAN+rVV10", "starting_structure": "a calculated one from the Alexandria database"}, "ground_state": {"method": "r²SCAN+rVV10", "program": "dft", "energy_above_hull_meV_per_atom": 0, "magnetic_order": "none"}, "notes_on_the_results": {"notes": ["Spin–orbit coupling, which is left out, takes much of HSE06's gap, so the real masses may be far from these, and even several times lighter.", "Two bands meet at the valence top.", "Spin–orbit coupling may invert these bands, which would make these masses false."]}, "run_times": {"this_property": ["r²SCAN+rVV10 single point with band energies, 3 runs (7 atoms, 100 k-points): from 14 s (bands at 30 k-points) to 18 s (bands at 1 k-point) on 4 vCPUs, summing to 46 s.", "r²SCAN+rVV10 single point with band energies, 4 runs (7 atoms, 100 k-points): from 8 s (bands at 250 k-points) to 10 s (bands at 320 k-points) on 16 vCPUs (AMD EPYC), summing to 37 s.", "BoltzTraP2, band interpolation and Boltzmann transport (7 atoms, 4 bands, 490 irreducible k-points): 11 s on 4 vCPUs (AMD EPYC).", "Together these used 14 vCPU-minutes."]}}